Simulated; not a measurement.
{"formula": "Co7Ga3", "space_group": "C2/m", "property": "relaxed structure and formation energy", "method": {"name": "r²SCAN", "program": "dft", "known_error": "On magnetic metals in our tests, it missed measured formation enthalpies by 0.08 eV per atom and volumes by 2% on average. Its competing phases and elements may have used any of our builds. Put on one zero, their energies agreed within 0.13 meV per atom in nine of ten, but about one magnetic run in fifty ended in another state."}, "notes": ["The hull is built from a list of measured and predicted phases of these elements, in the same method. Most of those were relaxed by a learned potential and then loosely by DFT, which in a few left the potential's cell as it was.", "In our tests the cohesive energies of 22 transition metals missed by 0.4 eV per atom on average, and a compound carries its elements' errors in proportion.", "The states at the Fermi level are averaged over about 0.1 eV.", "A label such as Co1 counts that element's sites, in the structure's order.", "The formation energy is relative to ferromagnetic fcc Co (lower in r²SCAN than its usual form) and α-Ga.", "Our list of phases has no other structure of this formula, so none was compared.", "r²SCAN puts the magnetic metals Cr, Fe and Co too low in energy beside many of their compounds, so one that has been made can seem unstable, most of all where that element is among its competing phases. In our tests, the formation energies of CoSb, Co₂P, Zr₂Co, HfCo₂, FeGe, FeSi and Cr₃Si lay about 0.1 to 0.2 eV per atom above measured ones, but those of Pt's alloys with Cr or Fe (CrPt₃, FePt, FePt₃ and Fe₃Pt) lay about as far below.", "r²SCAN can give a metal moments that are too large, or that the real one lacks, and can choose the wrong order."], "values": {"formation_energy_eV_per_atom": -0.109, "energy_above_hull_meV_per_atom": 4, "cohesive_energy_eV_per_atom": 4.27, "band_gap_eV": 0.0, "states_at_fermi_level_per_eV_per_atom": 0.48, "unenhanced_sommerfeld_coefficient_mJ_per_K2_per_mol_of_atoms": 1.13, "density_g_per_cm3": 8.93, "volume_Å3_per_atom": 11.55, "magnetic_order": "ferromagnetic", "kind_of_order_is_decided_in_this_method": true, "net_moment_μB_per_formula_unit": 10.79, "dimensions_of_bonding": 3, "is_polar": false, "nearest_neighbours_Å": {"Co–Ga": 2.42, "Co–Co": 2.43}, "neighbours": {"Co1": "10 Co (4 at 2.47, 4 at 2.82 and 2 at 2.85 Å) and 4 Ga at 2.47 Å", "Co2": "5 Ga at 2.42 to 2.52 Å and 9 Co (3 at 2.46 to 2.47 and 6 at 2.83 to 2.88 Å)", "Co3": "9 Co (3 at 2.43 to 2.48 and 6 at 2.82 to 2.88 Å) and 5 Ga (2 at 2.46, 2 at 2.49 and 1 at 2.50 Å)", "Co4": "9 Co (8 at 2.43 to 2.48 and 1 at 2.85 Å) and 5 Ga (1 at 2.82 and 4 at 2.84 Å)", "Ga1": "12 Co (4 at 2.46, 4 at 2.47 and 4 at 2.84 Å) and 2 Ga at 2.89 Å", "Ga2": "11 Co (8 at 2.42 to 2.52 and 3 at 2.82 to 2.84 Å) and 3 Ga (2 at 2.87 and 1 at 2.89 Å)"}, "lowest_mixture_of_other_formulas": [{"formula": "CoGa", "space_group": "Pm-3m", "share_of_atoms": 0.6, "formation_energy_eV_per_atom": -0.189, "structure_is_from": "the Materials Project"}, {"formula": "Co", "share_of_atoms": 0.4}], "energy_above_that_mixture_meV_per_atom": 4}, "structure": {"cell": {"a": 13.355, "b": 4.021, "c": 4.935, "beta": 119.31}, "sites": [["Co", "2a", 0, 0, 0], ["Co", "4i", 0.2001, 0, 0.5972], ["Co", "4i", 0.4024, 0, 0.1991], ["Co", "4i", 0.4003, 0, 0.6997], ["Ga", "2c", 0, 0, 0.5], ["Ga", "4i", 0.2014, 0, 0.1087]], "relaxed_in": "r²SCAN", "before_relaxation": {"source": "a calculated one from the Open Quantum Materials Database", "space_group": "C2/m", "cell": {"a": 12.997, "b": 3.781, "c": 4.994, "beta": 109.27}, "sites": [["Co", "2a", 0, 0, 0], ["Co", "4i", 0.2011, 0, 0.6101], ["Co", "4i", 0.4006, 0, 0.1848], ["Co", "4i", 0.4008, 0, 0.6801], ["Ga", "2c", 0, 0, 0.5], ["Ga", "4i", 0.1965, 0, 0.1174]]}}, "notes_on_the_results": {"notes": ["DFT reaches this structure both by itself and after a learned potential has taken the relaxation's first steps. No distortion of lower symmetry was looked for, except any that an order of spins or orbitals brings, so the crystal may be unstable against one.", "The relaxed crystal is itself among the listed phases, one from Alexandria."]}, "run_times": {"relaxation_and_ground_state": ["The learned potential PET-OMat, first guess at the structure, which DFT may not use (10 atoms): 10 s on 4 vCPUs (AMD EPYC).", "r²SCAN single point, 3 runs (10 atoms): from 13 s (100 k-points, spin-polarised) to 14 s (80 k-points, spin-polarised) on 4 vCPUs (AMD EPYC), summing to 40 s.", "r²SCAN single point, 47 runs (spin-polarised): from 10 s (10 atoms, 432 k-points, light settings) to 76 s (20 atoms, 240 k-points, light settings) on 16 vCPUs, summing to 19 min.", "r²SCAN relaxation, 7 runs (spin-polarised): from 7 s (10 atoms, 144 k-points, 2 steps) to 2.1 min (40 atoms, 96 k-points, 6 steps) on 16 vCPUs, summing to 5.0 min.", "r²SCAN single point with band energies, 2 runs (10 atoms, 800 k-points, bands at 262 k-points, spin-polarised): 34 s each on 16 vCPUs (AMD EPYC).", "Together these used 6.8 vCPU-hours."]}}